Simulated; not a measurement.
{"material": "amorphous Hf₆₄Ti₃₆ oxide", "family": "amorphous high-κ oxides", "design": {"base": "Hf", "second": "Ti", "second_percent": 36, "third": null, "third_percent": 0, "fourth": null, "fourth_percent": 0, "nitrogen": 0}, "nominal_atomic_percent": {"Hf": 21.33, "O": 66.67, "Ti": 12.0}, "method": "One cell of this glass, which learned potentials quenched from the melt and DFT then relaxed. One cell's values scatter about the glass's. Springs kept the hot anions from pairing. So fast a quench leaves more disorder than a real glass has, and the composition may really crystallise or unmix. VASP then calculated the cells in r²SCAN+rVV10 at one k-point, without spin. A learned potential proposes how the ions follow a strain or a field, and directions in which it slides are pinned. That can leave one cell's modulus a fifth too high. The moduli are Voigt's averages, an upper bound. Neighbours are counted within 1.32 times the cation's usual distance to its three nearest anions, and their means are over the cations. The mean bond length averages each kind of bond's median. The formation energy is from the elements' crystals and molecules, with no correction. The electrons' responses are plain r²SCAN's. The spectrum is of independent electrons on a finer mesh, with the empty bands raised by HSE06's shift. Tauc's line is fitted where α is 30,000 to 200,000 per cm, and no gap is given where it ends well below the cells' lowest transitions. The index is at 633 nm, from ε∞ in a finite field, with that spectrum's dispersion.", "check_against_measurements": {"summary": "Against measurements on dense films and bulk glasses of oxides and oxynitrides, this method's mean error, and its root-mean-square error in a change, were: density 1% low and 5% (45 cases); Young's modulus 18% low and 21% (29 cases); index 1% high and 3% (34 cases); dielectric constant κ 3% low and 37% (76 cases); Tauc gap 13% low and 23% (31 cases, and 1 with no value). Over amorphous materials of all sorts, they were 1% high and 2% for 50 bond lengths, and 1% high and 13% for 53 coordination numbers. No formation energy or thermal conductivity was compared.", "properties": {"density": {"bar": "met", "least_change_taken_as_resolved": "12%"}, "Young's modulus": {"bar": "missed, with an error in a change of 21% (23% among films), against a bar of 11% and 64% for predicting no change", "least_change_taken_as_resolved": "26%"}, "refractive index": {"bar": "missed, with an error in a change of 4.1% among films, against a bar of 3.5% and 19% for predicting no change", "least_change_taken_as_resolved": "7%"}, "dielectric constant κ": {"bar": "missed, with an error in a change of 37% (45% among films), against a bar of 15% and 90% for predicting no change", "least_change_taken_as_resolved": "57%"}, "Tauc gap": {"bar": "missed, with an error in a change of 23%, against a bar of 9% and 39% for predicting no change", "least_change_taken_as_resolved": "26%"}, "mean bond length": {"bar": "missed, with an error in a change of 2.7% among films, against a bar of 2% and 22% for predicting no change", "least_change_taken_as_resolved": "4%"}, "mean coordination number": {"bar": "missed, with an error in a change of 13% (15% among films), against a bar of 10% and 69% for predicting no change", "least_change_taken_as_resolved": "17%"}}}, "atoms_in_the_cell": {"Hf": 21, "O": 66, "Ti": 12}, "density_g_per_cm3": 7.735, "youngs_modulus_gpa": 175.319, "mean_coordination": 6.394, "mean_bond_length_angstrom": 2.072, "formation_energy_ev_per_atom": -3.573, "bulk_modulus_gpa": 146.384, "shear_modulus_gpa": 67.41, "failures": [], "structure_from_the_learned_potential": {"cubic_cell_side_angstrom": 10.52, "positions_angstrom": {"Hf": [[2.169, 5.552, 2.803], [2.184, 8.229, 0.478], [1.141, 0.077, 6.149], [3.332, 9.63, 3.969], [7.788, 5.987, 4.24], [0.652, 0.155, 9.527], [0.091, 5.831, 5.856], [10.405, 8.658, 2.811], [5.457, 0.51, 1.495], [9.683, 5.845, 1.064], [3.366, 2.335, 3.631], [4.098, 3.596, 8.255], [7.273, 3.514, 1.914], [5.804, 0.482, 6.352], [8.836, 1.003, 7.438], [6.299, 9.023, 9.178], [0.5, 2.829, 1.513], [10.197, 2.974, 4.435], [1.162, 3.339, 8.774], [3.664, 0.408, 9.022], [8.923, 8.761, 5.537]], "O": [[4.74, 9.812, 7.7], [0.382, 4.681, 2.452], [10.278, 10.08, 1.392], [4.846, 5.618, 8.654], [10.452, 4.107, 10.387], [9.162, 4.599, 5.076], [2.365, 4.553, 7.457], [3.507, 4.441, 4.085], [5.496, 5.034, 1.167], [7.913, 4.619, 0.121], [2.602, 0.86, 4.961], [5.181, 9.609, 4.933], [8.309, 5.284, 2.396], [2.93, 4.034, 9.915], [3.067, 7.804, 9.236], [9.049, 7.752, 1.353], [1.833, 6.308, 4.667], [5.17, 2.661, 2.236], [1.118, 7.161, 7.335], [3.847, 6.728, 6.447], [0.292, 1.559, 7.953], [7.126, 9.725, 0.665], [6.04, 7.273, 10.483], [8.277, 2.713, 8.678], [8.486, 9.183, 3.519], [6.982, 1.84, 0.61], [0.88, 6.938, 1.595], [2.715, 2.078, 8.185], [7.182, 7.803, 5.089], [9.172, 2.684, 2.444], [4.904, 9.918, 10.303], [7.026, 0.355, 8.428], [3.704, 0.635, 2.643], [4.967, 2.013, 5.05], [2.012, 10.015, 7.979], [3.411, 6.7, 1.606], [10.231, 4.425, 7.667], [0.443, 8.568, 9.806], [9.971, 1.442, 5.637], [9.712, 6.996, 4.318], [5.17, 1.817, 8.016], [2.011, 8.877, 2.648], [1.198, 2.178, 3.299], [8.318, 8.472, 9.202], [5.645, 3.59, 9.683], [1.136, 1.907, 10.406], [7.681, 10.275, 6.09], [7.335, 5.384, 8.31], [6.244, 7.754, 7.634], [9.189, 7.081, 6.826], [1.143, 4.037, 5.33], [0.191, 9.498, 4.709], [4.929, 8.872, 2.384], [9.666, 6.282, 9.515], [2.384, 10.15, 0.026], [4.64, 4.208, 6.402], [6.872, 3.881, 3.834], [9.953, 9.657, 7.264], [6.665, 5.321, 5.801], [6.568, 0.267, 3.106], [2.509, 8.997, 5.758], [2.666, 3.611, 1.887], [9.217, 0.327, 9.612], [6.403, 6.962, 2.967], [7.24, 2.242, 6.325], [4.22, 1.751, 0.072]], "Ti": [[4.174, 3.462, 0.733], [5.248, 7.093, 1.636], [9.859, 7.76, 8.445], [2.976, 5.088, 5.784], [2.704, 8.024, 7.428], [8.863, 4.608, 8.881], [5.647, 6.238, 7.066], [6.723, 2.026, 9.338], [6.555, 9.036, 3.632], [6.186, 3.406, 5.445], [8.823, 9.392, 0.351], [6.242, 5.46, 9.896]]}}, "structure_relaxed_by_dft": {"cubic_cell_side_angstrom": 10.491, "positions_angstrom": {"Hf": [[2.146, 5.525, 2.795], [2.191, 8.198, 0.487], [1.13, 0.094, 6.152], [3.324, 9.611, 3.97], [7.788, 5.97, 4.219], [0.639, 0.133, 9.526], [0.111, 5.796, 5.858], [10.396, 8.627, 2.819], [5.424, 0.514, 1.494], [9.662, 5.815, 1.055], [3.332, 2.329, 3.641], [4.091, 3.594, 8.225], [7.246, 3.497, 1.9], [5.786, 0.481, 6.331], [8.807, 1.001, 7.418], [6.286, 9.002, 9.156], [0.503, 2.801, 1.499], [10.141, 2.957, 4.397], [1.16, 3.316, 8.741], [3.642, 0.405, 9.0], [8.905, 8.733, 5.529]], "O": [[4.714, 9.785, 7.672], [0.36, 4.655, 2.454], [10.273, 10.045, 1.374], [4.833, 5.612, 8.614], [10.424, 4.085, 10.352], [9.138, 4.587, 5.071], [2.351, 4.549, 7.417], [3.51, 4.435, 4.057], [5.481, 5.033, 1.158], [7.883, 4.59, 0.104], [2.588, 0.875, 4.966], [5.161, 9.578, 4.924], [8.275, 5.264, 2.374], [2.907, 4.029, 9.88], [3.093, 7.797, 9.21], [9.033, 7.724, 1.352], [1.836, 6.298, 4.658], [5.149, 2.666, 2.222], [1.117, 7.148, 7.316], [3.849, 6.722, 6.417], [0.291, 1.537, 7.937], [7.089, 9.692, 0.699], [6.026, 7.26, 10.45], [8.25, 2.696, 8.653], [8.469, 9.161, 3.504], [6.949, 1.826, 0.603], [0.881, 6.905, 1.598], [2.714, 2.077, 8.15], [7.167, 7.774, 5.074], [9.136, 2.668, 2.428], [4.891, 9.899, 10.277], [6.997, 0.349, 8.39], [3.687, 0.645, 2.648], [4.953, 2.003, 5.039], [2.003, 9.987, 7.973], [3.403, 6.672, 1.618], [10.208, 4.411, 7.635], [0.462, 8.52, 9.785], [9.942, 1.441, 5.633], [9.695, 6.979, 4.305], [5.162, 1.818, 7.991], [2.009, 8.848, 2.643], [1.183, 2.154, 3.29], [8.294, 8.458, 9.189], [5.616, 3.585, 9.67], [1.153, 1.892, 10.367], [7.661, 10.245, 6.067], [7.31, 5.37, 8.266], [6.241, 7.747, 7.608], [9.165, 7.05, 6.809], [1.146, 4.014, 5.281], [0.189, 9.482, 4.701], [4.903, 8.859, 2.367], [9.626, 6.262, 9.482], [2.38, 10.115, 0.053], [4.622, 4.194, 6.373], [6.87, 3.847, 3.82], [9.923, 9.62, 7.255], [6.633, 5.306, 5.758], [6.54, 0.284, 3.117], [2.494, 8.986, 5.748], [2.635, 3.598, 1.881], [9.173, 0.323, 9.6], [6.395, 6.952, 2.957], [7.224, 2.231, 6.312], [4.201, 1.757, 0.063]], "Ti": [[4.152, 3.464, 0.736], [5.235, 7.08, 1.635], [9.839, 7.745, 8.418], [2.976, 5.079, 5.752], [2.712, 8.017, 7.409], [8.834, 4.592, 8.847], [5.639, 6.241, 7.023], [6.693, 2.013, 9.307], [6.553, 9.018, 3.619], [6.179, 3.392, 5.422], [8.785, 9.362, 0.374], [6.223, 5.451, 9.857]]}}, "run_times": ["melt and quench on the learned potential PET-MAD-S 1.6 (with VASP's single points, to correct its pressure), 5 runs (99 to 102 atoms): 3,568 to 11,456 s each on 4 vCPUs (AMD EPYC, Intel Xeon).", "r²SCAN+rVV10 relaxation in VASP, 6 runs (99 to 102 atoms): 411 to 2,823 s each on 16 vCPUs (AMD EPYC, Intel Xeon).", "r²SCAN response to a field in VASP, 4 runs (99 to 102 atoms): 1,537 to 2,016 s each on 16 vCPUs (AMD EPYC).", "r²SCAN+rVV10 force constants in VASP, 4 runs (99 to 102 atoms): 817 to 1,241 s each on 16 vCPUs (AMD EPYC).", "r²SCAN+rVV10 elastic constants in VASP, 6 runs (99 to 102 atoms): 1,079 to 3,693 s each on 16 vCPUs (AMD EPYC, Intel Xeon).", "HSE06 levels in VASP, 4 runs (99 to 102 atoms): 197 to 320 s each on 16 vCPUs (AMD EPYC, Intel Xeon).", "r²SCAN optical spectrum in VASP, 4 runs (99 to 102 atoms): 636 to 995 s each on 16 vCPUs (AMD EPYC, Intel Xeon).", "melt and quench on the learned potential PET-MAD-S 1.6 (99 atoms): 4,744 s on 4 vCPUs (Intel Xeon)."]}